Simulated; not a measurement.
{"step": "CH2CHCHCH2O* → CH2CHCHCH2* + O*", "face": "Ru(10-15)", "about": "Part of a network of reactions for the thermal atomic layer deposition of Ru on itself. The slab was cut from the crystal at rev-vdW-DF2's lattice (a = 2.711, c = 4.276 Å), and is 7.2 Å thick, with its lowest 50% of atoms held. It has narrow (0001) terraces, between steps of both close-packed sorts. In rev-vdW-DF2's tests of this slab with Cl, CO and an adatom, a finer k-mesh than the energies' moved an energy of adsorption by up to 0.01 eV (0.6%), a wider cell (where the site was the same) by 0.01 eV (0.6%), and more held layers by 0.13 eV (7.0%), where the percentages are of those energies' mean size.", "method": "Plane-wave PAW DFT in our DFT code. rev-vdW-DF2 made the structures and vibrations, from starts that learned potentials proposed, and r²SCAN+rVV10, optB88-vdW and RPBE are single points on those structures. optB88-vdW is close kin to rev-vdW-DF2, so their agreement shows little, and RPBE has no dispersion, so it binds large fragments too weakly. A star marks what is adsorbed. Each fragment is alone in its cell on a clean face, where a film that grows is crowded and rough. Energies are electronic, with no zero-point energy unless they say so. The slab is Ru80, with its lowest 40 atoms held, in a cell of 1.35 nm² by 25 Å, with a dipole correction. Its k-mesh is 2×2 shifted for structures and 3×3 for energies, which are extrapolated from a Gaussian smearing of 0.2 eV. Each energy had a search for lower electronic states. rev-vdW-DF2's also tested for a magnet, and the other methods have spin only where it found one. Wavenumbers are with the slab held still, so by the reduced mass the stretch of a bond to one of its atoms is too low, by up to about half where that atom is much the lighter. Reactants and products are each at their lowest found, and apart, from runs that aren't among those timed here. Atoms count as bonded within 1.22 times the sum of their covalent radii plus 0.1 Å, and hollows of different stacking aren't told apart.", "search": "The learned potential PET-MAD began 18 scans and 40 guesses with the bonds half made, and refined the lowest, which it also tried at 24 other places. Another learned potential climbed from 32 copies of the lowest tops. DFT tried 4 of the lowest paths, and a lower one may exist. Moves between sites and conformers are taken to be faster than the step. One calculator jumped between all these structures, which is the likely cause of any warning on its trajectory's energy.", "known_errors": ["Against 15 barriers of small molecules on Ru, Rh, Ir and NiAl, derived from measurements (three are those of functionals that match molecular beams, one of them RPBE), the mean absolute error was 0.41 eV (46% of the mean size) in rev-vdW-DF2, 0.50 (55%) in r²SCAN+rVV10, 0.35 (39%) in optB88-vdW and 0.16 (18%) in RPBE. On average rev-vdW-DF2 put the 7 from the gas 0.56 eV (77%) too low, the 5 splittings on the surface 0.29 eV (31%) too low and the 3 recombinations 0.28 eV (22%) too high. In rev-vdW-DF2, 29 differences between them of over 0.2 eV (0.87 on average) were 58% off, and 86% had the right sign. So rev-vdW-DF2 missed our pass mark (0.2 eV and 25%, with differences under 50% off and 85% right in sign). RPBE met it. Trends between faces are barely tested. No measured case had a halogen, a precursor or a large ligand, or was on Mo or a silicide.", "A random 162 steps were searched again on PET-MAD alone, about three times as hard and from another seed. In rev-vdW-DF2 its top was over 0.1 eV lower (about 14% of a typical barrier) in 24, and that much higher in 11. Only 10 of the lower ones were converged saddles that lead to the products, and those were at most 0.5 eV lower.", "As a test of the program alone, VASP made r²SCAN+rVV10 single points on the same structures for 1099 steps of smaller fragments without spin. Its barriers differed from our DFT code's by a mean 0.004 eV (0.6% of their mean size), and by at most 0.03."], "outcome": "The top is a saddle that was converged on DFT's forces, with a negative curvature along its mode. DFT relaxations from its two sides gave the structures before and after it. Those could stop at 0.05 eV/Å, so either may be a shelf and no true minimum.", "top_above_the_reactants_eV": {"rev-vdW-DF2": 0.82, "r²SCAN+rVV10": 0.91, "optB88-vdW": 0.79, "RPBE": 0.78, "range": "0.13 eV, 16% of their mean size (0.12 eV without RPBE)"}, "reaction_energy_eV": {"rev-vdW-DF2": -1.21, "r²SCAN+rVV10": -1.34, "optB88-vdW": -1.17, "RPBE": -1.12, "range": "0.22 eV, 18% of their mean size (0.17 eV without RPBE)", "signs": "agree"}, "rates": {"about": "By transition-state theory, at kT/h over the highest in free energy of the top and the two sides, with no tunnelling, diffusion or count of equivalent paths. Where two fragments meet, a constant is per site, and is to be multiplied by both coverages. The adsorbate's atoms vibrate harmonically on a rigid slab, with imaginary modes and those under 50 cm⁻¹ raised to that, which understates the entropy of what is loosely bound.", "°C": [200, 300, 400], "forward": {"rev-vdW-DF2_zero_point_change_to_the_top_eV": -0.06, "rev-vdW-DF2_prefactor_over_the_top_at_300_°C_per_s": "1.8e+13", "log10_rate_constant_per_s": {"rev-vdW-DF2": [5.1, 6.6, 7.7], "r²SCAN+rVV10": [4.2, 5.8, 7.0], "optB88-vdW": [5.4, 6.8, 7.9], "RPBE": [5.5, 6.9, 7.9], "range": [1.3, 1.1, 0.9], "range_without_RPBE": [1.2, 1.0, 0.9]}}, "backward": {"rev-vdW-DF2_zero_point_change_to_the_top_eV": 0.0, "rev-vdW-DF2_prefactor_over_the_top_at_300_°C_per_s": "1.4e+13", "log10_rate_constant_per_s": {"rev-vdW-DF2": [-8.6, -4.8, -2.1], "r²SCAN+rVV10": [-10.9, -6.7, -3.7], "optB88-vdW": [-7.8, -4.1, -1.5], "RPBE": [-7.2, -3.6, -1.1], "range": [3.7, 3.1, 2.6], "range_without_RPBE": [3.1, 2.6, 2.2]}}}, "in_rev-vdW-DF2": {"apart": {"CH2CHCHCH2O*": "C to 1 Ru (×3); O to 1 Ru", "CH2CHCHCH2*": "C to 1 Ru (×2); C to 2 Ru (×2)", "O*": "O to 2 Ru"}, "along_the_path": {"before": {"eV_against_the_top_on_the_structures_mesh": -0.81, "parting_C8–O11_Å": 1.43, "bonded": "C to 1 Ru (×3); O to 1 Ru"}, "top": {"eV_against_the_top_on_the_structures_mesh": 0.0, "parting_C8–O11_Å": 2.04, "bonded": "C to 1 Ru (×2); C to 2 Ru; O to 1 Ru"}, "after": {"eV_against_the_top_on_the_structures_mesh": -1.69, "parting_C8–O11_Å": 3.22, "bonded": "C to 1 Ru (×4); O to 2 Ru"}}, "at_the_top": {"bonds_to_the_slab_Å": {"C1–Ru(s)": [2.11], "C4–Ru(s)": [2.42, 2.44], "C6–Ru(s)": [2.24], "O11–Ru(s)": [1.77]}, "own_bonds_Å": {"C1–C4": 1.45, "C4–C6": 1.46, "C6–C8": 1.41}, "bader_charge_e": -0.75, "bader_charges_e": {"C1": -0.16, "C4": -0.13, "C6": -0.12, "C8": 0.09, "O11": -0.73}, "work_function_eV": {"clean": 4.87, "with_it": 4.5}, "d_band_centre_of_the_bonded_atoms_when_clean_eV": -1.32, "largest_move_of_a_slab_atom_Å": 0.11, "wavenumbers_cm-1": "364i 61 98 105 138 235 278 281 419 452 489 620 639 746 841 873 896 921 991 1016 1135 1173 1196 1281 1390 1414 1447 2983 3014 3043 3059 3063 3157", "structure_Å": "C1 0.00 0.00 1.86; H2 -1.10 -0.01 1.85; H3 0.43 0.80 2.47; C4 0.67 -1.28 1.91; H5 1.67 -1.31 2.37; C6 -0.07 -2.53 1.89; H7 -1.13 -2.47 1.64; C8 0.35 -3.66 2.64; H9 -0.41 -4.30 3.06; H10 1.31 -3.64 3.14; O11 0.88 -5.36 1.67; Ru(s) 0.76 0.10 -0.10; Ru(s) 1.00 -2.61 -0.08; Ru(s) 1.32 -5.28 -0.05"}}, "run_times": ["a search for a fragment's poses with the learned potential PET-MAD (91 atoms): 586 s on 16 vCPUs (AMD EPYC).", "a search for a step's saddles with the learned potential PET-MAD (91 atoms): 2,102 s on 16 vCPUs (Intel Xeon).", "rev-vdW-DF2 search for a saddle and its ends in our DFT code, with the learned potential PET-MAD choosing the steps, 2 runs (91 atoms): 731 to 1,057 s each on 16 vCPUs (AMD EPYC).", "rev-vdW-DF2 relaxation of a slab in our DFT code (80 atoms): 45 s on 16 vCPUs (AMD EPYC).", "rev-vdW-DF2 single point on a slab in our DFT code, with a search for lower electronic states, 3 runs (80 to 91 atoms): 31 to 407 s each on 16 vCPUs (AMD EPYC).", "r²SCAN+rVV10 single point on a slab in our DFT code, with a search for lower electronic states, 2 runs (80 to 91 atoms): 170 to 947 s each on 16 vCPUs (AMD EPYC, Intel Xeon).", "optB88-vdW single point on a slab in our DFT code, with a search for lower electronic states, 2 runs (80 to 91 atoms): 45 to 178 s each on 16 vCPUs (AMD EPYC, Intel Xeon).", "RPBE single point on a slab in our DFT code, with a search for lower electronic states, 2 runs (80 to 91 atoms): 39 to 58 s each on 16 vCPUs (AMD EPYC).", "searches for saddles and their ends with a learned potential, and not DFT (91 atoms): 14 s on one shared H100.", "rev-vdW-DF2 force constants of an adsorbate by finite differences in our DFT code, 2 runs (91 atoms): 906 to 1,105 s each on 16 vCPUs (AMD EPYC, Intel Xeon)."]}